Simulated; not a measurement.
{"formula": "Rb2WBr6", "space_group": "C2/m", "property": "surface energy and band edges", "of": {"face": "(2 0 -1)", "termination": "RbBr3, with W at 1.48 Å beneath it as cut"}, "method": {"name": "r²SCAN+U+rVV10 (U = 3 eV on W) on a slab, with HSE06 for the band edges that are marked so", "program": "dft", "known_error": "Magnets with a gap are untested, and on ten faces of other crystals ionisation energies were on average 0.8 eV too low in r²SCAN and 0.4 eV off in HSE06, and up to 1.7 and 1.1 too low. No slab in those tests had a U."}, "notes": ["The slab was started in the crystal's magnetic order, and no other was tried at the face.", "The moments are sizes, for each element's outermost atoms, however deep those lie. Each is within a sphere whose radius is about 0.4 of its atom's shortest bond, so a change in that bond at the face changes the value by that alone.", "The cut breaks 12.6 Rb–Br (3.69 to 3.70 Å) bonds per nm², for the two new faces together.", "In the slab's middle, the orbitals that have a U started from the crystal's own filling. Near its faces they went on from a thinner slab's, which had started from that too. The free atoms were slightly shaken. The outer ions' other fillings weren't searched, and one may lie lower.", "The slab is bare and stoichiometric. A learned potential (PET-OMat) chose its cut and starting positions, from which r²SCAN+U+rVV10 relaxed it, with its middle held. A reconstruction may have been missed.", "The values leave out spin–orbit coupling.", "The remaining notes are on the crystal's structure and ground state.", "The magnetic orders were compared without spin–orbit coupling, which is strong on W, and can change which is lowest.", "r²SCAN+U+rVV10 can choose the wrong magnetic order, or give one to a crystal that really has none.", "With a U, an order of the d orbitals can distort a crystal far more than it really does."], "caution": "Some of these results are doubtful; see the notes after them.", "values": {"surface_energy_J_per_m2": 0.16, "ionisation_energy_eV": 6.07, "electron_affinity_eV": 4.61, "ionisation_energy_hse06_eV": 5.74, "electron_affinity_hse06_eV": 4.56, "gap_at_face_eV": 1.46, "tensile_surface_stress_averaged_over_directions_N_per_m": 0.1, "outer_atoms_move_out_from_slab_middle_A": {"Br": 0.02, "Rb": -0.24}, "moment_within_spheres_of_topmost_atoms_μB": {"W": 1.39}, "their_moment_within_spheres_in_the_crystal_μB": {"W": 1.39}}, "structure": {"cell": {"a": 12.842, "b": 7.371, "c": 7.375, "beta": 124.73}, "sites": [["Rb", "4i", 0.2499, 0, 0.7493], ["W", "2a", 0, 0, 0], ["Br", "4i", 0.2426, 0, 0.2425], ["Br", "8j", 0.0002, 0.2444, 0.7558]], "relaxed_in": "r²SCAN+U+rVV10 (U = 3 eV on W)", "starting_structure": "a measured one from the Crystallography Open Database", "slab": {"atoms": 54, "thickness_A": 18.1, "surface_cell": {"a": 7.37, "b": 12.91, "gamma": 90.0}}}, "ground_state": {"method": "r²SCAN+U+rVV10", "program": "dft", "energy_above_hull_meV_per_atom": 0, "magnetic_order": "antiferromagnetic"}, "notes_on_the_results": {"notes": ["In HSE06 the crystal and the slab may have their open shells in different states, so its band edges are less sure.", "The remaining notes are on the crystal's structure and ground state.", "The crystal's structure is within 0.1 Å of space group Fm-3m.", "The crystal's relaxation began in space group Fm-3m with 9 atoms in the primitive cell, and didn't keep that symmetry.", "The gap in r²SCAN+U+rVV10 may be too narrow, but a U on Mo or W can also open a gap in a crystal that is really a metal."]}, "run_times": {"this_property": ["The learned potential PET-OMat, first guess at the structure, which DFT may not use (18 atoms): 14 s on 4 vCPUs (Intel Xeon).", "The learned potential PET-OMat, screening and relaxations of candidate slabs, 3 runs (at most 96 atoms): from 96 s to 2.8 min (both of those: 1 face) on 16 vCPUs, summing to 7.0 min.", "r²SCAN+U+rVV10 relaxation in a fixed cell, 9 runs (spin-polarised): from 31 s (18 atoms, 24 k-points, 4 steps) to 6.8 min (36 atoms, 6 k-points, cell with vacuum, 5 steps) on 16 vCPUs (Intel Xeon), summing to 24 min.", "r²SCAN+U+rVV10 single point, 12 runs (spin-polarised): from 6 s (18 atoms, 24 k-points) to 2.2 min (54 atoms, 6 k-points, cell with vacuum) on 16 vCPUs, summing to 12 min.", "r²SCAN+U+rVV10 single point with band energies, 4 runs (spin-polarised): from 9 s (18 atoms, 18 k-points, bands at 1 k-point) to 5.3 min (54 atoms, 6 k-points, bands at 17 k-points, cell with vacuum) on 16 vCPUs, summing to 9.3 min.", "HSE06 single point with band energies, 2 runs (18 atoms, 18 k-points, bands at 2 k-points, spin-polarised): 47 to 69 s each on 32 vCPUs (Intel Xeon).", "PBEsol+U single point, 2 runs (18 atoms, 4 k-points, spin-polarised): 10 to 11 s each on 4 vCPUs (AMD EPYC).", "PBEsol+U search for the lowest filling of the orbitals (18 atoms, 4 k-points, spin-polarised, light settings): 70 s on 4 vCPUs (AMD EPYC).", "HSE06 single point, 3 runs (36 atoms, 2 k-points, spin-polarised, cell with vacuum): 33 to 43 min each on 16 vCPUs (Intel Xeon), summing to 1.8 h.", "Together these used 44 vCPU-hours.", "These runs were for 3 cuts of its faces together."]}}